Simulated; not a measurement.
{"formula": "Ca10Ge16B6O51", "space_group": "Pba2", "property": "a calculation that gave no result", "of": "relaxed structure and ground state", "method": {"name": "vdW-DF2", "program": "VASP 6.6.1", "in_general": "The crystal is relaxed with density functional theory in VASP, a plane-wave PAW code, using vdW-DF2, a nonlocal van der Waals functional, with spin. DFT starts from a learned potential's guess (PET-MAD or PET-OMat) where that lies near the starting structure, and from the starting structure too where the guess goes far. A few collinear magnetic orders are tried wherever a moment survives, and the relaxation keeps the starting symmetry unless such an order lowers it. All this is at 0 K, for perfectly ordered crystals, without zero-point energy, spin–orbit coupling or a Hubbard U. VASP gives the energies, forces and stresses, and our own optimiser moves the atoms and the cell, with the stress corrected for the finite cutoff."}, "notes": ["Its times may leave out other runs that it had begun."], "structure": {"relaxed_in": null, "starting_structure": "a measured one from the Crystallography Open Database", "before_relaxation": {"space_group": "Pba2", "cell": {"a": 15.119, "b": 26.338, "c": 4.714}, "sites": [["Ca", "4c", 0.0071, 0.0986, 0], ["Ca", "4c", 0.1161, 0.7956, 0.0095], ["Ca", "4c", 0.138, 0.6457, 0.9988], ["Ca", "4c", 0.1468, 0.2235, 0.0119], ["Ca", "4c", 0.2459, 0.9247, 0.0261], ["Ge", "4c", 0.0088, 0.7155, 0.5107], ["Ge", "4c", 0.0412, 0.4223, 0.517], ["Ge", "4c", 0.0807, 0.3461, 0.018], ["Ge", "4c", 0.1074, 0.9942, 0.511], ["Ge", "4c", 0.147, 0.5252, 0.5138], ["Ge", "4c", 0.1885, 0.1293, 0.5162], ["Ge", "4c", 0.2154, 0.0493, 0.0168], ["Ge", "4c", 0.2147, 0.3232, 0.5212], ["B", "4c", 0.0198, 0.1785, 0.4807], ["B", "4c", 0.1249, 0.8808, 0.4898], ["B", "4c", 0.2007, 0.7227, 0.5388], ["O", "2a", 0, 0, 0.6728], ["O", "4c", 0.0018, 0.3822, 0.7872], ["O", "4c", 0.0064, 0.2285, 0.3211], ["O", "4c", 0.0176, 0.6677, 0.2529], ["O", "4c", 0.0253, 0.1812, 0.7718], ["O", "4c", 0.0499, 0.854, 0.3587], ["O", "4c", 0.057, 0.5561, 0.3537], ["O", "4c", 0.0675, 0.2891, 0.7823], ["O", "4c", 0.1031, 0.158, 0.3273], ["O", "4c", 0.1071, 0.47, 0.6805], ["O", "4c", 0.1112, 0.4007, 0.2461], ["O", "4c", 0.1114, 0.7183, 0.6914], ["O", "4c", 0.1118, 0.0413, 0.2458], ["O", "4c", 0.1161, 0.9351, 0.3399], ["O", "4c", 0.1291, 0.8822, 0.7827], ["O", "4c", 0.1448, 0.0909, 0.7845], ["O", "4c", 0.1466, 0.3016, 0.2507], ["O", "4c", 0.1763, 0.3639, 0.7859], ["O", "4c", 0.1844, 0.9942, 0.7861], ["O", "4c", 0.1877, 0.5651, 0.7825], ["O", "4c", 0.2009, 0.7224, 0.2555], ["O", "4c", 0.2032, 0.8576, 0.3379], ["O", "4c", 0.2208, 0.5046, 0.2487], ["O", "4c", 0.2399, 0.7699, 0.6934], ["O", "4c", 0.2451, 0.6028, 0.2493], ["O", "4c", 0.2478, 0.1779, 0.6922]]}}, "notes_on_the_results": {"notes": ["It was stopped before it finished."]}, "run_times": {"this_calculation": ["The learned potential PET-MAD, first guess at the structure, which DFT may not use (166 atoms): 63 s on 4 vCPUs (Intel Xeon).", "VASP, vdW-DF2 single point, 2 runs (166 atoms): 2.0 h (4 k-points, spin-polarised, light settings) and 4.1 h (12 k-points) on 32 vCPUs.", "The learned potential PET-OMat, finite-difference Hessian to precondition DFT's relaxation (166 atoms): 95 s on 4 vCPUs (Intel Xeon).", "VASP, vdW-DF2 relaxation (166 atoms, 4 k-points, 5 steps): 5.4 h on 32 vCPUs (AMD EPYC).", "VASP, vdW-DF2 single point with band energies, unfinished, 2 runs (166 atoms): 10 h (8 k-points) and 10 h (12 k-points) on 32 vCPUs (AMD EPYC).", "Together these used 1008 vCPU-hours."]}}